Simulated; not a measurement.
{"formula": "CrO(PO4)", "space_group": "P4/n", "property": "effective masses", "method": {"name": "r²SCAN+U+rVV10 without spin–orbit coupling or phonons, as the bare bands' conductivity masses, averaged over each edge's carriers at 300 K", "program": "The DFT code and BoltzTraP2 26.3.1"}, "notes": ["A carrier's mass is the harmonic mean over directions.", "The distance to the next band is the least at one k-point, among the states within 0.1 eV of the edge.", "A density-of-states mass is that of one band with both spins which would hold as many carriers.", "The moments are held in their order, which a real crystal may have lost at 300 K. Another order, even of nearly the same energy, can halve or double a heavy mass.", "These masses can depend strongly on the U, and with the same U two codes differed by a quarter in one of our tests. Real carriers in such a crystal may hop as small polarons, which are left out.", "Coordinates of k are in the reciprocal axes of the conventional cell.", "The remaining notes are on the crystal's structure and ground state.", "In our tests on oxides, the gap in r²SCAN with a U missed measured ones by 0.5 eV on average, and was about as often too wide as too narrow.", "r²SCAN+U+rVV10 can choose the wrong magnetic order, or give one to a crystal that really has none."], "caution": "Some of these results are doubtful; see the notes after them.", "structure": {"origin_choice": 2, "cell": {"a": 5.863, "c": 4.436}, "sites": [["Cr", "2c", 0.25, 0.25, 0.3004], ["P", "2a", 0.25, 0.75, 0], ["O", "2c", 0.25, 0.25, 0.6479], ["O", "8g", 0.0499, 0.6801, 0.798]], "relaxed_in": "r²SCAN+U+rVV10 (U = 1 eV on Cr)", "starting_structure": "a calculated one from the Materials Project"}, "values": {"electron_mass_mₑ": 3.4, "electron_masses_by_direction_mₑ": {"in the ab plane": 2.4, "along c": 15}, "electron_density_of_states_mass_mₑ": 3.6, "effective_density_of_conduction_states_at_300_K_per_cm3": 1.7e+20, "conduction_bottom_at": "near k = (0.5, 0.5, 0.31)", "distance_to_the_next_conduction_band_of_its_spin_eV": 0.0, "distance_to_the_conduction_bottom_of_the_other_spin_eV": 0.85, "hole_mass_mₑ": 6.9, "hole_masses_by_direction_mₑ": {"in the ab plane": 5.0, "along c": 31}, "hole_density_of_states_mass_mₑ": 16, "effective_density_of_valence_states_at_300_K_per_cm3": 1.6e+21, "valence_top_at": "near k = (0.4, 0.28, 0.48)", "distance_to_the_next_valence_band_of_its_spin_eV": 0.0, "distance_to_the_valence_top_of_the_other_spin_eV": 0.52}, "ground_state": {"method": "r²SCAN+U+rVV10", "program": "dft", "energy_above_hull_meV_per_atom": 37, "magnetic_order": "ferromagnetic"}, "notes_on_the_results": {"notes": ["HSE06 puts the valence top at A, so the holes' masses may differ from these.", "The gap of these bands, 1.81 eV, is well under HSE06's, 3.37, but HSE06 can overstate the gaps of such compounds, so either may be the nearer.", "The remaining notes are on the crystal's structure and ground state.", "Only estimates put some other structures of this formula higher, so one may still be lower. They rest partly on a stored DFT result in the DFT code's r²SCAN+U, shifted by a fit to the scale of the DFT code's r²SCAN+U+rVV10, and partly on a structure that a learned potential relaxed, and DFT didn't."], "on_the_method": {"known_error": "We have no test on magnets or on bands as narrow as its electrons' and holes', whose masses depend strongly on the functional and the U, and whose real carriers often hop as small polarons."}}, "run_times": {"this_property": ["r²SCAN+U+rVV10 single point with band energies, 7 runs (14 atoms, 512 k-points, spin-polarised): from 10 s (bands at 56 k-points) to 39 s (bands at 320 k-points) on 16 vCPUs, summing to 2.3 min.", "BoltzTraP2, band interpolation and Boltzmann transport (14 atoms, 6 bands, 686 irreducible k-points): 35 s on 4 vCPUs (AMD EPYC).", "Together these used 39 vCPU-minutes."]}}